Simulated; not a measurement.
{"formula": "NaSbS2", "space_group": "C2/c", "property": "point defect", "of": {"defect": "interstitial Sb"}, "method": {"name": "r²SCAN supercell at one k-point, searched from several starting structures in PBEsol, corrected for its size, and set against HSE06's band edges", "program": "VASP 6.6.1, with our DFT code for the band edges and the permittivity, and pydefect 0.10.1 for the correction", "known_error": "This sort of defect wasn't checked systematically, but donors' levels deeper than 0.1 eV were 0.4 eV from measured ones on average, and anion vacancies' 0.6 eV; formation energies were 0.5 eV off for Schottky and Frenkel pairs, nearly all in halides, and a like calculation of neutral oxygen vacancies was 0.8 eV off."}, "notes": ["Charges from +3 to −1 were calculated, in a supercell of 48 atoms whose images lie 10.8 Å apart. There, at one mean-value k-point, away from Γ, VASP relaxed 19 defect structures with PBEsol, and then, with r²SCAN, the best at each charge that the defect held. A relaxation stops, often at its first step in the second functional, once it is predicted to gain under 4 meV more in the first or 8 meV in the second, and that gain is counted. One that runs out of steps may have up to 50 meV left. The size correction (after Kumagai and Oba) uses a static permittivity of 9 to 54 by axis.", "The remaining notes are on the crystal's structure and ground state.", "The gap in r²SCAN is typically 20 to 30% too narrow, by our tests."], "caution": "Some of these results are doubtful; see the notes after them.", "structure": {"cell": {"a": 8.285, "b": 8.328, "c": 6.863, "beta": 124.58}, "sites": [["Na", "4e", 0, 0.1343, 0.25], ["Sb", "4e", 0, 0.6015, 0.25], ["S", "8f", 0.2213, 0.4114, 0.2407]], "relaxed_in": "r²SCAN", "starting_structure": "a measured one from the Crystallography Open Database"}, "values": {"host_band_gap_eV": 1.57, "stable_charges": [3, 1, 0, -1], "further_charges_may_be_stable": true, "transition_levels": [{"charges": "+3/+1", "above_valence_band_eV": 0.2, "below_conduction_band_eV": 1.37}, {"charges": "+1/0", "above_valence_band_eV": 0.46, "below_conduction_band_eV": 1.12}, {"charges": "0/-1", "above_valence_band_eV": 0.69, "below_conduction_band_eV": 0.88}], "formation_energy_with_fermi_level_at_valence_band_top_eV": {"+3": 1.45, "+2": 1.76, "+1": 1.85, "0": 2.31, "-1": 3.01}, "formation_energy_with_fermi_level_in_mid_gap_eV": 2.22, "growth_for_these_energies": {"favours_the_defect": "most", "chemical_potentials_from_elements_at_0_K_eV": {"Sb": 0.0}, "in_equilibrium_with": ["elemental Sb"]}, "opposite_growth": {"chemical_potentials_from_elements_at_0_K_eV": {"Sb": -1.09}, "in_equilibrium_with": ["elemental S", "solid Na₃SbS₄"], "adds_to_formation_energy_eV": 1.09}, "unpaired_electrons": {"+3": 0, "+1": 0, "0": 1, "-1": 0}, "capture_of_a_carrier": {"charge_before": 0, "captures": "electron", "zero_phonon_line_eV": 0.88, "relaxation_energy_eV": 0.7, "mean_phonon_energy_meV": 16, "huang_rhys_factor": 43.8, "classical_barrier_to_nonradiative_capture_eV": 0.01, "emission_peak_if_radiative_eV": null, "emission_width_at_300_K_eV": null}}, "ground_state": {"method": "r²SCAN", "program": "our DFT code", "energy_above_hull_meV_per_atom": 0, "magnetic_order": "none"}, "notes_on_the_results": {"notes": ["Aligned by the mean electrostatic potential, HSE06's valence-band top lies 0.24 eV below r²SCAN's, and its conduction-band bottom 0.16 eV above r²SCAN's, whose gap is 1.18 eV with the supercell's settings. These values leave out spin–orbit coupling, which narrows the ground state's gap by 0.05 eV. Unless it is said below, a deep level stays put while those edges move, so its depth changes by that edge's shift.", "The level (+3/+1) takes more than one electron at once (negative U), and there the charge +2 lies 0.11 eV higher.", "At a charge of +3, it has 4 S at 2.52 to 2.69 Å and 1 Sb at 2.98 Å, and one Sb atom has moved 0.7 Å away from it. At a charge of +1, it has 1 S at 2.40 Å, 2 Sb at 2.88 to 2.92 Å and 1 Na at 2.92 Å, and one S atom has moved 0.8 Å away from it. At a charge of 0, with one unpaired electron and 44% of the atoms' spin on one Sb and one S, it has 3 S at 2.47 to 2.91 Å and 1 Sb at 2.81 Å, and one Sb atom has moved 1.2 Å away from it. At a charge of −1, it has 2 S at 2.45 to 2.87 Å, 1 Sb at 2.81 Å and 1 Na at 2.94 Å, and one Sb atom has moved 0.8 Å away from it.", "At a charge of 0 the defect can capture an electron from the conduction-band bottom, which frees 0.88 eV. The atoms then move, by 10.0 amu^½ Å in mass-weighted distance, and give 0.70 eV to phonons, so the emission peaks at 0.18 eV. Of that relaxation, 0.16 eV is the correction for the cell's size, mostly for the ions' polarisation beyond it. The motion and its forces are only those within the cell. By the forces that set off that motion, the phonons' mean energy is 16 meV, and so the Huang–Rhys factor is 44. That makes the band 0.25 eV wide at half its height in the cold, and 0.46 eV at 300 K. The two states' parabolas cross 0.01 eV up, which is the classical barrier to capture without light. Any error in HSE06's gap passes into these energies. Stiff modes rule the phonons' mean energy, so the Huang–Rhys factor is a lower bound. By these energies so much of what the capture frees goes to phonons that it would hardly give light, so its peak and width are only for information. In our tests in GaN, this method's emission peaks were 0.15 to 0.9 eV too low.", "At a charge of +1 at least one starting structure didn't settle, or rearranged the whole cell, and is left out. That near the valence-band top, and at so high a charge, (+3/+1) may not lie in the gap at all, given the error of the correction for the cell's size. The search stops at a charge of +3, though the defect has more electrons to lose. So a level may be missing, and the formation energy too high where the Fermi level is low.", "The size correction reaches 1.7 eV, so the energy at a charge of +3 is less sure. The level (+3/+1) lies inside r²SCAN's own valence band, and would leave the gap if it moved with that edge to HSE06's. The charge 0 is stable by only 0.12 eV, which is within this method's error, so it may not be stable at all. Each charge's spin was chosen at a k-point that splits degenerate levels, and in PBEsol unless another came close there, so a higher one may be the true one. Only its likeliest places were calculated, so a lower one may have been missed. Only the nearest neighbours are listed, so longer bonds may be left out.", "The remaining notes are on the crystal's structure and ground state.", "The crystal's relaxation began in space group P-1 with 8 atoms in the primitive cell, and ended within 0.03 Å of the higher symmetry of space group C2/c."]}, "run_times": {"this_property": ["Our DFT code, r²SCAN single point, 2 runs (8 atoms): 5 s (4×4×4 k-mesh) and 21 s (240 k-points) on 4 vCPUs (Intel Xeon 6975P-C).", "Our DFT code, r²SCAN single point with band energies, 2 runs (8 atoms): 7 s (100 k-points, bands at 4 k-points) and 15 s (4×4×4 k-mesh, bands at 198 k-points) on 4 vCPUs (Intel Xeon 6975P-C).", "Our DFT code, HSE06 single point with band energies (8 atoms, 100 k-points, bands at 2 k-points): 1.7 min on 16 vCPUs (AMD EPYC).", "Our DFT code, r²SCAN DFPT Γ-point phonons, permittivity and Born charges with their ground state (8 atoms, 150 k-points, 448-point k-mesh for the density and further k-points of its own for the field's response): 2.0 min on 16 vCPUs (AMD EPYC).", "pydefect, finite-size charge corrections, 23 runs: 1 to 3 s each on 4 vCPUs (AMD EPYC), summing to 49 s.", "Its runs, timed or not, include those on the perfect crystal, and any on an element, but not those behind its hull of competing phases."]}}